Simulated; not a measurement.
{"formula": "Sc12GaAl3", "space_group": "P4/mmm", "property": "magnetic ground state among collinear orders", "method": {"name": "r²SCAN", "program": "dft", "known_error": "On metals with no moment on V to Ni or in an f shell in our tests, it told rightly whether a magnet has a net moment or is an antiferromagnet in 4 of 7, gave moments to 7 of 18 that have no magnetic order, and made weak magnets' moments several times too large. Its competing phases and elements may have used any of our builds. Put on one zero, their energies agreed within 0.13 meV per atom in nine of ten, but about one magnetic run in fifty ended in another state."}, "notes": ["The moments are spins alone, and a site's is that within a sphere whose radius is about 0.4 of its atom's shortest bond.", "A label such as Sc1 counts that element's sites, in the structure's order.", "The polarisation is averaged over about 0.1 eV.", "r²SCAN can give a metal moments that are too large, or that the real one lacks, and can choose the wrong order."], "caution": "Some of these results are doubtful; see the notes after them.", "values": {"magnetic_order": "ferromagnetic", "kind_of_order_is_decided_in_this_method": true, "net_moment_μB_per_formula_unit": 7.1, "magnetisation_T": 0.24, "site_moments_μB": {"Sc1": 0.48, "Sc2": 0.43, "Sc3": 0.43, "Sc4": 0.45, "Sc5": 0.43, "Ga": -0.08, "Al1": -0.06, "Al2": -0.06}, "spin_polarisation_at_fermi_level_percent": 59, "list_of_orders": [{"order": "parallel spins", "energy_meV_per_magnetic_atom": 0}, {"order": "spins opposed in none of the Sc1–Sc4 pairs at 3.11 Å, all of the Sc2–Sc5 pairs at 3.14 Å, none of the Sc1–Sc3 pairs at 4.40 Å and all of the Sc2–Sc3 pairs at 4.46 Å", "energy_meV_per_magnetic_atom": 6.8}, {"order": "spins opposed in half of the Sc1–Sc4 pairs at 3.11 Å, none of the Sc2–Sc5 pairs at 3.14 Å, all of the Sc1–Sc3 pairs at 4.40 Å and none of the Sc2–Sc3 pairs at 4.46 Å", "energy_meV_per_magnetic_atom": 8.5}]}, "structure": {"cell": {"a": 4.428, "c": 17.714}, "sites": [["Sc", "1a", 0, 0, 0], ["Sc", "1b", 0, 0, 0.5], ["Sc", "2g", 0, 0, 0.2484], ["Sc", "4i", 0, 0.5, 0.1232], ["Sc", "4i", 0, 0.5, 0.3744], ["Ga", "1c", 0.5, 0.5, 0], ["Al", "1d", 0.5, 0.5, 0.5], ["Al", "2h", 0.5, 0.5, 0.2488]], "relaxed_in": "r²SCAN", "starting_structure": "a calculated one from the Alexandria database"}, "ground_state": {"method": "r²SCAN", "program": "dft", "energy_above_hull_meV_per_atom": 40}, "notes_on_the_results": {"notes": ["By their coarse meshes of k-points, the list's energies can be several meV off.", "This is the lowest state found from 33 collinear starts. The list's distances and energies, per Sc, are from rougher runs with fewer k-points, on the structure relaxed from parallel spins. The list leaves out further states, from +8.7 up."]}}